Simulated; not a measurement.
{"film": "amorphous Ga–Zn oxide (Ga:Zn = 1:1)", "defect": "one added H", "method": "Plane-wave PAW DFT in VASP 6.6.1, with the potentials In_d, Ga_d_GW, Zn, O and H, at 450 eV, in a periodic amorphous cell of about 72 metal atoms, made self-consistent at the one k-point (¼, ¼, ¼). Each run begins with a rough one in PBEsol, which in a charged cell gives a BRMIX warning, as it starts from neutral atoms. Every run is a single point at a structure that r²SCAN relaxed in our DFT code, in a cell that a learned potential had quenched. A defect's structure is a minimum from a search about one site. It needn't be the lowest there, nor its charge the stable one. The cell has one defect for about 100 O, and a uniform background cancels any charge. Its O are matched to the perfect film's by the least movement, which also names any vacant site, and a distance from the defect is from the nearest of that site and its H. r²SCAN and LAK are meta-GGAs, and HSE06 is a screened hybrid. A quadrupole coupling, as NMR sees it, is C_Q = eQV_zz/h, where V_zz is the largest principal value in size of the electric field gradient at the nucleus, with the atoms at rest and no spin. η is that tensor's asymmetry, from 0 to 1, and near 1 the sign of C_Q means little. Q is 2.85783 for ²H, −25.58 for ¹⁷O, 772 for ¹¹⁵In, 107 for ⁷¹Ga and 122 for ⁶⁷Zn, in mb (Pyykkö, Mol. Phys. 116, 1328, 2018), the last good to 8%. The cores are frozen, so their polarisation is left out. The atoms described are any H, any hydroxyl's O, the nearest metal to any H on metal and, where electrons are trapped, the nearby metal or pair of metals whose spheres gain most s electrons in r²SCAN. Beside an H, those must also match the metals that hold the electrons in our DFT code. If that leaves no O or no metal, the most changed one is added, which is that within 4 Å whose 1s level the defect moves most, up or down. In, Ga and Zn count as bonded to O within 2.65, 2.35 and 2.5 Å, and to H within 2.45, 2.2 and 2.25, and H to O within 1.3.", "film's_making": "The film is modelled by 8 cubic, periodic and stoichiometric cells of 162 atoms, with no surface and no hydrogen of their own. A learned potential cooled each from a melt, at 10 K/ps from 1,900 to 700 K, at no pressure. r²SCAN relaxed the cells to zero pressure, though a cube keeps a shear stress of about 1 GPa, and aged them: it put a vacancy (neutral, and +2) or a proton at each O, or a hydride beside each metal atom, relaxed, undid that and relaxed again, and kept any form that was over 0.04 eV lower with no O–O or metal–metal bond. A wider search can still find lower ones. A sputtered or ALD film isn't made so, and its structure may differ.", "known_errors": "Against PySCF's r²SCAN with all electrons in 11 small molecules, the gradients at In, Ga and Zn were on average 10 to 12% too small with the usual potentials, and 2 to 4% with semicore ones, which free the next s and p shells. With either they were about 4% too small at O, and 3% too large at H. In four cells of amorphous InGaZnO₄, semicore potentials raised In's by 10%, Ga's by 9% and Zn's by 4%. No value here is corrected for that. In five defects' cells with the usual potentials, a cutoff of 600 eV or four k-points moved an element's in r²SCAN by under 1% on average. No larger cell was tried, and no second code has repeated a film.", "lab_check": "Against seven measured couplings of Zn, Ga and O in crystalline oxides and hydroxides, r²SCAN's median miss was 20%, which misses our bar of 15%, LAK's 20% and HSE06's 18%. r²SCAN's were 20 to 26% too small at three Ga, 43% at the one Zn, and up to 17% too large at three O. With semicore potentials, which we tried afterwards, its median miss was 18%. We found none at In or H, or in a film.", "series": "Quadrupole couplings: added H atoms in amorphous Ga–Zn oxide (Ga:Zn = 1:1)", "cell": {"name": "cell 2, site 102", "atoms_with_no_defect": "Ga36 Zn36 O90", "side_Å": 12.53, "film's_density_g/cm³": 5.17}, "charge": "+1", "hydrogen_is": "a hydroxyl", "atoms_within_4_Å_of_the_defect_or_described_below,_by_their_numbers_in_this_cell,_xyz_in_Å": "H 162: 0.00 0.00 0.00; O 127: -0.42 0.91 0.03; O 111: 0.23 -1.68 0.15; Ga 23: -2.11 0.45 -0.63; Zn 36: -0.48 1.19 2.08; Zn 56: 1.64 1.88 0.09; O 135: 1.58 0.92 1.88; Zn 58: 1.21 -1.19 2.01; Ga 19: -1.55 -2.17 0.46; O 102: -2.69 -0.71 0.66; O 140: -1.96 -0.75 -1.99; O 105: -0.45 -0.62 2.92; O 124: 0.55 0.96 -2.86; O 161: 2.96 0.56 -0.66; Ga 5: 1.15 -2.66 -1.17; Ga 1: -0.50 -0.49 -3.10; O 120: 1.01 -1.59 -2.74; Zn 41: 2.31 0.23 -2.44; O 151: 1.13 3.25 -1.22; O 108: -3.32 1.78 -0.73; O 101: -2.56 1.54 2.42; Zn 45: 3.73 -1.10 0.12; O 82: 3.10 -1.50 1.96; O 131: -1.76 -2.91 2.08", "nuclei": [{"nucleus": "²H of atom 162", "is": "a hydroxyl's H", "neighbours_(and_how_many_O_each_metal_has)": "nearest O at 1.001 and 1.71 Å; its O has Ga at 1.88 Å (4 O), Zn at 2.07 Å (5 O), Zn at 2.27 Å (5 O)", "C_Q_MHz": {"r²SCAN": 0.191, "LAK": 0.188, "HSE06": 0.192}, "η": {"r²SCAN": 0.1, "LAK": 0.11, "HSE06": 0.1}}, {"nucleus": "¹⁷O of atom 127", "is": "a hydroxyl's O", "neighbours_(and_how_many_O_each_metal_has)": "Ga at 1.88 Å (4 O), Zn at 2.07 Å (5 O), Zn at 2.27 Å (5 O); H at 1.001 Å", "from_the_defect_Å": 1.0, "in_the_perfect_film": "Ga at 1.79 Å (4 O), Zn at 1.94 Å (5 O), Zn at 1.95 Å (4 O)", "moved_from_there_Å": 0.49, "in_the_perfect_film_in_r²SCAN": {"C_Q_MHz": -4.73, "η": 0.9}, "C_Q_MHz": {"r²SCAN": 4.98, "LAK": 4.99, "HSE06": 5.06}, "η": {"r²SCAN": 0.79, "LAK": 0.91, "HSE06": 0.76}}, {"nucleus": "⁷¹Ga of atom 23", "is": "the most changed metal within 4 Å", "neighbours": "O at 1.80, 1.82, 1.83 and 1.88 Å; nearest metal Ga at 2.90 Å", "from_the_defect_Å": 2.25, "in_the_perfect_film": "O at 1.79, 1.85, 1.85 and 1.85 Å; nearest metal Ga at 2.88 Å", "moved_from_there_Å": 0.17, "in_the_perfect_film_in_r²SCAN": {"C_Q_MHz": -15.8, "η": 0.71}, "C_Q_MHz": {"r²SCAN": -12.8, "LAK": -13.0, "HSE06": -13.5}, "η": {"r²SCAN": 0.52, "LAK": 0.52, "HSE06": 0.5}}], "other_atoms_within_4_Å": {"columns": "the atom (and its neighbours), its distance from the defect in Å, C_Q in MHz in the perfect film in r²SCAN, the same here in r²SCAN, LAK and HSE06, and η here in r²SCAN", "rows": ["O 111 (Ga2Zn) 1.71 5.49 4.25 4.00 4.39 0.41", "Zn 36 (5 O) 2.44 9.1 12.3 12.7 12.4 0.77", "Zn 56 (5 O, was 4 O) 2.49 30.7 -22.2 -22.7 -23.0 0.57", "O 135 (GaZn3) 2.62 -3.80 -3.77 -3.65 -3.90 0.92", "Zn 58 (4 O) 2.64 -21.9 -31.6 -32.1 -32.9 0.35", "Ga 19 (4 O) 2.71 9.5 11.3 11.3 11.7 0.56", "O 102 (Ga3) 2.86 4.82 4.84 4.50 5.05 0.50", "O 140 (Ga3) 2.89 5.96 5.99 5.70 6.16 0.14", "O 105 (GaZn3) 3.01 2.23 2.46 2.37 2.49 0.55", "O 124 (Ga2Zn) 3.07 5.06 5.36 4.95 5.55 0.44", "O 161 (Zn4) 3.08 3.07 3.42 3.24 3.54 0.25", "Ga 5 (4 O) 3.13 -12.5 -12.0 -11.9 -12.6 0.80", "Ga 1 (4 O) 3.18 16.4 -15.8 -15.8 -16.4 0.89", "O 120 (Ga2Zn2) 3.32 2.39 2.28 2.17 2.38 0.76", "Zn 41 (4 O) 3.37 29.7 30.1 30.6 30.5 0.48", "O 151 (Ga2Zn2) 3.66 3.62 3.30 3.09 3.42 0.80", "O 108 (Ga2Zn2) 3.84 1.86 2.20 2.08 2.33 0.61", "O 101 (GaZn3) 3.84 2.87 2.16 1.95 2.26 0.80", "Zn 45 (4 O) 3.89 10.7 9.6 9.9 9.9 0.06", "O 82 (GaZn2) 3.96 4.43 4.34 4.08 4.49 0.82", "O 131 (Ga3) 3.99 4.58 4.67 4.40 4.84 0.47"]}, "run_times": ["r²SCAN ground state, with core levels and field gradients, in VASP, 2 runs (162 to 163 atoms): 400 to 515 s each on 16 vCPUs (Intel Xeon).", "LAK ground state, with core levels and field gradients, in VASP (163 atoms): 684 s on 16 vCPUs (AMD EPYC).", "HSE06 ground state, with core levels and field gradients, in VASP (163 atoms): 3,418 s on 16 vCPUs (Intel Xeon)."]}